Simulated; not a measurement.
{"formula": "Gd3ReO7", "space_group": "Cmcm", "property": "effective masses", "method": {"name": "r²SCAN without spin–orbit coupling or phonons, as the bare bands' conductivity masses, averaged over each edge's carriers at 300 K", "program": "The DFT code and BoltzTraP2 26.3.1", "known_error": "We have no test on magnets or on bands as narrow as its electrons' and holes', whose masses depend strongly on the functional, and whose real carriers often hop as small polarons."}, "notes": ["A carrier's mass is the harmonic mean over directions.", "The distance to the next band is the least at one k-point, among the states within 0.1 eV of the edge.", "Spin–orbit coupling on its heavy atoms can change the masses markedly.", "The moments are held in their order, which a real crystal may have lost at 300 K. Another order, even of nearly the same energy, can halve or double a heavy mass.", "Values are capped at 50 mₑ. A heavier mass is only rough, and the interpolation's noise can make it far too light.", "Coordinates of k are in the reciprocal axes of the conventional cell.", "The remaining notes are on the crystal's structure and ground state.", "The magnetic orders were compared without spin–orbit coupling, which is strong on Re, and can change which is lowest.", "r²SCAN can choose the wrong magnetic order, or give one to a crystal that really has none."], "caution": "Some of these results are doubtful; see the notes after them.", "values": {"electron_mass_mₑ": 4.8, "electron_masses_by_direction_mₑ": {"along b": 1.8, "along a": 18, "along c": "over 50"}, "electron_density_of_states_mass_mₑ": 6.3, "effective_density_of_conduction_states_at_300_K_per_cm3": 3.9e+20, "conduction_bottom_at": "Γ", "distance_to_the_next_conduction_band_of_its_spin_eV": 0.59, "hole_mass_mₑ": 3.2, "hole_masses_by_direction_mₑ": {"along c": 1.3, "along a": 9.4, "along b": 14}, "hole_density_of_states_mass_mₑ": 5.5, "effective_density_of_valence_states_at_300_K_per_cm3": 3.2e+20, "valence_top_at": "zone-boundary point k = (0, 0, 0.5)", "distance_to_the_next_valence_band_of_its_spin_eV": 0.01}, "structure": {"cell": {"a": 10.603, "b": 7.307, "c": 7.51}, "sites": [["Gd", "4a", 0, 0, 0], ["Gd", "8g", 0.2237, 0.2976, 0.25], ["Re", "4b", 0, 0.5, 0], ["O", "4c", 0, 0.4163, 0.25], ["O", "8g", 0.1318, 0.0223, 0.25], ["O", "16h", 0.1276, 0.3118, 0.5376]], "relaxed_in": "r²SCAN", "starting_structure": "a measured one from the Crystallography Open Database"}, "ground_state": {"method": "r²SCAN", "program": "dft", "energy_above_hull_meV_per_atom": 30, "magnetic_order": "antiferromagnetic", "kind_of_order_is_decided_in_this_method": false}, "notes_on_the_results": {"notes": ["Electrons, whose edge lies at Γ: 1.78 mₑ along b, 18.0 along a and 88 along c, with a harmonic mean of 4.77. Their density-of-states mass, with all bands and valleys, is 6.26 mₑ. At the edge's own wavevector, the next band of its spin lies 0.68 eV higher. Among the states within 0.1 eV of the edge, that vertical distance falls to about 0.59 eV.", "The gap of these bands, 0.42 eV, is well under HSE06's, 1.63, but HSE06 can overstate the gaps of such compounds, so either may be the nearer.", "The real crystal may be a metal, without these band edges.", "The remaining notes are on the crystal's structure and ground state.", "The magnetic order is undecided, since the lowest states are too close to rank with confidence.", "The gap depends on the order: in r²SCAN and on the same k-points, another state, with a net moment of 7.0 μB per formula unit, has a gap that is 0.06 eV narrower.", "Without a U, the gap in r²SCAN of a compound with moments on an open d shell can be several times too narrow."]}, "run_times": {"this_property": ["r²SCAN single point with band energies, 5 runs (22 atoms, 300 k-points, spin-polarised): from 2.1 min (bands at 60 k-points) to 3.6 min (bands at 265 k-points) on 16 vCPUs (AMD EPYC), summing to 15 min.", "BoltzTraP2, band interpolation and Boltzmann transport (22 atoms, 6 bands, 577 irreducible k-points): 9 s on 4 vCPUs (AMD EPYC).", "Together these used 4.0 vCPU-hours."]}}